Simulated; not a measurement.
{"film": "amorphous In–Ga–Zn oxide (In:Ga:Zn = 5:1:6)", "defect": "an oxygen vacancy", "method": "Plane-wave PAW DFT in VASP 6.6.1, with the potentials In_d, Ga_d_GW, Zn, O and H, at 450 eV, in a periodic amorphous cell of about 72 metal atoms, made self-consistent at the one k-point (¼, ¼, ¼). Each run begins with a rough one in PBEsol, which in a charged cell gives a BRMIX warning, as it starts from neutral atoms. Every run is a single point at a structure that r²SCAN relaxed in our DFT code, in a cell that a learned potential had quenched. A defect's structure is a minimum from a search about one site. It needn't be the lowest there, nor its charge the stable one. The cell has one defect for about 100 O, and a uniform background cancels any charge. Its O are matched to the perfect film's by the least movement, which also names any vacant site, and a distance from the defect is from the nearest of that site and its H. r²SCAN and LAK are meta-GGAs, and HSE06 is a screened hybrid. A shift is a core electron's binding energy, as XPS sees it, less its element's mean in the perfect cell. An initial-state shift has no hole, and is that of the depth of r²SCAN's 1s level, for the metals too. A shift with the hole comes from the cost in total energy of taking an electron from one atom's O 1s, In 3d, Ga 2p or Zn 2p shell and out of the cell, while the valence electrons relax, without spin, and the atoms and the other core electrons are held. That cost less the 1s level's depth is set against its mean over eight O, or two atoms of that metal, drawn at random from the perfect cell, and the difference is added to the initial-state shift. A defect's cell is aligned with the perfect one on the levels of the half of the atoms that lie furthest from the defect. The atoms described are any hydroxyl's O, the nearest metal to any H on metal and, where electrons are trapped, the nearby metal or pair of metals whose spheres gain most s electrons in r²SCAN. Beside an H, those must also match the metals that hold the electrons in our DFT code. If that leaves no O or no metal, the most changed one is added, which is that within 4 Å whose 1s level the defect moves most, up or down. In, Ga and Zn count as bonded to O within 2.65, 2.35 and 2.5 Å, and to H within 2.45, 2.2 and 2.25, and H to O within 1.3.", "film's_making": "The film is modelled by 7 cubic, periodic and stoichiometric cells of 162 atoms, with no surface and no hydrogen of their own. A learned potential cooled each from a melt, at 10 K/ps from 1,900 to 700 K, at no pressure. 1 more of this film's cells was dropped for beginning to crystallise. r²SCAN relaxed the cells to zero pressure, though a cube keeps a shear stress of about 1 GPa, and aged them: it put a vacancy (neutral, and +2) or a proton at each O, or a hydride beside each metal atom, relaxed, undid that and relaxed again, and kept any form that was over 0.04 eV lower with no O–O or metal–metal bond. A wider search can still find lower ones. A sputtered or ALD film isn't made so, and its structure may differ.", "known_errors": "An initial-state shift can have the wrong sign beside a defect: in our first 450 or so defects, r²SCAN's hole added 0.4 to 1.0 eV at a hydroxyl, and took 0.3 to 1.0 eV from a metal with trapped electrons, 0.2 ± 0.1 from a hydride's metal and 0.1 ± 0.2 from an O beside a vacancy. Beside a charged defect that was alone, with no free carriers, the shifts would be roughly 0.2 eV higher for each positive charge and lower for each negative one, which can be 100% of them, and that isn't added. The few drawn atoms leave the zero of the shifts with a hole unsure by about 0.04 eV, or 8% of a shift of 0.5 eV. In five defects' cells, a cutoff of 600 eV or four k-points moved r²SCAN's shifts by at most 0.01 eV, or 2% of their mean size. Between gases, such shifts were within about 5% of those of PySCF with all electrons, though each metal had only two or three gases. No larger cell was tried, and no second code has repeated a film.", "lab_check": "Against hydroxyls' measured O 1s shifts in eight crystalline hydroxides and oxyhydroxides, r²SCAN's were 14% (0.16 eV) off on average, mostly too small, which passes our bar of 25%. LAK's and HSE06's were 12% off. In amorphous InGaZnO₄, ZnGa₂O₄ and ZnAl₂O₄, seven separations of O 1s from a metal's line, less the same in that metal's own oxide, were 92% (0.23 eV) off in r²SCAN, which misses that bar, though the sources themselves scatter by 0.1 to 0.3 eV. The shifts of metal–metal bonds in GaSe and InSe had the right sign and were 33% too small, but are too few for a test. No shift at a vacancy or a hydride was checked.", "series": "XPS shifts: oxygen vacancies in amorphous In–Ga–Zn oxide (In:Ga:Zn = 5:1:6)", "cell": {"name": "cell 6, site 120", "atoms_with_no_defect": "In30 Ga6 Zn36 O90", "side_Å": 12.75, "film's_density_g/cm³": 6.14}, "charge": "+2", "metals_about_the_vacant_site_in_the_perfect_film": "In2Zn2", "atoms_within_4_Å_of_the_defect_or_described_below,_by_their_numbers_in_this_cell,_xyz_in_Å": "the vacant site: 0.00 0.00 0.00; Zn 37: 0.29 -0.40 2.08; In 4: -0.22 0.31 -2.15; In 10: 2.10 -1.46 -0.37; O 96: -1.53 -0.93 1.90; O 86: 0.36 -2.62 -0.31; Zn 42: -2.63 0.35 0.93; O 90: 1.92 -1.26 1.73; O 147: 1.17 2.01 -1.74; O 100: 1.83 -0.58 -2.24; O 87: -1.80 1.79 -1.58; Zn 67: -1.09 -2.68 1.08; O 110: -1.59 -1.40 -2.35; O 77: 0.49 1.27 2.93; Zn 55: -0.68 2.65 2.32; O 152: -2.45 2.06 1.69; O 108: -3.70 -0.34 -0.46; Zn 70: -3.03 -2.08 -1.04; O 85: -0.56 3.73 0.67; O 73: 3.87 0.02 -0.36; In 23: 3.18 1.52 -1.72", "atoms": [{"line": "O 1s of atom 96", "is": "the most changed O within 4 Å", "neighbours_(and_how_many_O_each_metal_has)": "Zn at 1.90 Å (3 O), Zn at 1.95 Å (4 O), Zn at 1.98 Å (4 O), Zn at 2.09 Å (4 O)", "from_the_defect_Å": 2.61, "in_the_perfect_film": "Zn at 1.94 Å (4 O), Zn at 1.96 Å (4 O), Zn at 1.99 Å (4 O), Zn at 2.00 Å (4 O)", "moved_from_there_Å": 0.18, "initial-state_shift_in_r²SCAN_eV": 0.83, "of_which_the_change_from_the_perfect_film_eV": 0.8, "shift_with_the_hole_eV": {"r²SCAN": 0.82, "LAK": 0.82, "HSE06": 0.83}}, {"line": "Zn 2p of atom 37", "is": "the most changed metal within 4 Å", "neighbours": "O at 1.88, 1.88 and 1.90 Å; nearest metal Zn at 2.63 Å", "from_the_defect_Å": 2.14, "in_the_perfect_film": "O at 1.90, 1.93, 1.99 and 1.99 Å; nearest metal Zn at 2.72 Å", "moved_from_there_Å": 0.17, "initial-state_shift_in_r²SCAN_eV": 1.12, "of_which_the_change_from_the_perfect_film_eV": 1.18, "shift_with_the_hole_eV": {"r²SCAN": 0.87, "LAK": 0.87, "HSE06": 0.94}}], "other_atoms_within_4_Å": {"columns": "the atom (and its neighbours), its distance from the defect in Å, its initial-state shift in r²SCAN, and the change in that from the perfect film, in eV", "rows": ["In 4 (5 O, was 6 O) 2.18 0.73 0.83", "In 10 (5 O, was 6 O) 2.58 0.45 0.45", "O 86 (In2Zn) 2.66 0.12 0.49", "Zn 42 (4 O) 2.81 0.55 0.52", "O 90 (InZn3) 2.88 0.52 0.60", "O 147 (In3) 2.91 0.16 0.43", "O 100 (In4) 2.94 0.62 0.46", "O 87 (In4) 2.99 -0.01 0.20", "Zn 67 (4 O) 3.09 0.27 0.28", "O 110 (In2Zn2) 3.16 0.42 0.40", "O 77 (Zn4) 3.23 0.18 0.23", "Zn 55 (4 O) 3.58 -0.46 0.02", "O 152 (In2Zn2) 3.62 0.03 0.20", "O 108 (InZn3) 3.74 0.36 0.17", "Zn 70 (4 O) 3.82 0.35 0.13", "O 85 (InGaZn) 3.83 -0.28 0.00", "O 73 (In2Ga2) 3.89 1.18 0.25", "In 23 (5 O) 3.92 0.34 0.23"]}, "initial-state_shifts_in_r²SCAN_of_the_cell's_89_O": {"mean_change_from_the_perfect_film_of_the_12_within_4_Å_eV": 0.35, "greatest_eV": {"here": 1.18, "at_the_same_sites_in_the_perfect_film": 0.93}, "number_over_+0.8_eV": {"here": 2, "at_the_same_sites_in_the_perfect_film": 1}}, "rough_addition_to_the_shifts_beside_the_defect_if_it_were_alone,_with_no_background_or_free_carriers,_as_a_point_charge_in_the_film's_calculated_static_permittivity_eV": 0.39, "mean_seconds_for_one_hole_on_16_vCPUs,_with_the_last_two_starting_from_r²SCAN's_orbitals": {"the start in PBEsol": 220, "r²SCAN": 348, "LAK": 444, "HSE06": 2369}, "run_times": ["r²SCAN ground state, with core levels and field gradients, in VASP, 2 runs (161 to 162 atoms): 634 to 915 s each on 16 vCPUs (AMD EPYC, Intel Xeon).", "single points with a core hole in r²SCAN, then LAK, then HSE06, in VASP, 2 runs (161 atoms): 3,284 to 3,485 s each on 16 vCPUs (AMD EPYC, Intel Xeon).", "LAK ground state, with core levels and field gradients, in VASP (161 atoms): 1,145 s on 16 vCPUs (AMD EPYC).", "HSE06 ground state, with core levels and field gradients, in VASP (161 atoms): 2,896 s on 16 vCPUs (Intel Xeon)."]}